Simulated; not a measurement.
{"formula": "Sr6SeS5", "space_group": "C2/m", "property": "point defect", "of": {"defect": "interstitial H"}, "method": {"name": "DD-RSH-CAM supercell at one k-point, with the atoms held where r²SCAN+rVV10 left them after a search in PBEsol, and corrected for its size", "program": "VASP 6.6.1, with our DFT code for the band gap and the permittivities, and pydefect 0.10.1 for the correction", "known_error": "Hydrogen's levels were 0.13 eV from measured ones on average in eight semiconductors, though in wide gaps it came out deep where a shallow state is also seen."}, "notes": ["Charges from +1 to −1 were calculated, in a supercell of 48 atoms whose images lie 11.3 Å apart. There, at one mean-value k-point, away from Γ, VASP relaxed twelve defect structures with PBEsol, and then, with r²SCAN+rVV10, the best at each charge that the defect held. A relaxation stops, often at its first step in the second functional, once it is predicted to gain under 4 meV more in the first or 8 meV in the second, and that gain is counted. One that runs out of steps may have up to 50 meV left. The size correction (after Kumagai and Oba) uses a static permittivity of 10.3.", "VASP then ran DD-RSH-CAM on four of the defect's structures and on the perfect cell, with the atoms held. Those are the states that were stable in r²SCAN or might become so, and the hybrid hasn't tested any other charge. The valence-band top is the perfect cell's highest level, moved by r²SCAN's step from its k-point to the true top, and the gap of 4.1 eV is DD-RSH-CAM's by our DFT code. DD-RSH-CAM's share of exact exchange falls from 100% at short range to 23% at long range, which is the inverse of the crystal's electronic permittivity, and is half way between at 0.4 Å.", "Only its likeliest places were calculated, so a lower one may have been missed. Only the nearest neighbours are listed, so longer bonds may be left out.", "The remaining notes are on the crystal's structure and ground state.", "The gap in r²SCAN+rVV10 is typically 20 to 30% too narrow, by our tests."], "structure": {"cell": {"a": 7.416, "b": 12.844, "c": 7.414, "beta": 109.48}, "sites": [["Sr", "4i", 0.2543, 0, 0.7466], ["Sr", "8j", 0.2464, 0.3306, 0.7477], ["Se", "2a", 0, 0, 0], ["S", "2d", 0, 0.5, 0.5], ["S", "4g", 0, 0.3333, 0], ["S", "4h", 0, 0.1659, 0.5]], "relaxed_in": "r²SCAN+rVV10", "starting_structure": "a calculated one from the Alexandria database"}, "values": {"host_band_gap_eV": 4.15, "stable_charges": [1, -1], "transition_levels": [{"charges": "+1/-1", "above_valence_band_eV": 2.66, "below_conduction_band_eV": 1.49}]}, "ground_state": {"method": "r²SCAN+rVV10", "program": "our DFT code", "energy_above_hull_meV_per_atom": 4, "magnetic_order": "none"}, "notes_on_the_results": {"notes": ["As the Fermi level rises through the gap, the defect's charge goes from +1 to −1. (+1/−1) lies 2.66 eV above the valence-band top and 1.49 eV below the conduction-band bottom. It takes more than one electron at once (negative U), and there the charge 0 lies 0.71 eV higher.", "Counting from the valence-band top, the study from r²SCAN+rVV10's energies, in HSE06's gap of 3.4 eV, has (+1/−1) at 2.05 eV. That puts (+1/−1) 1.31 eV below HSE06's conduction-band bottom.", "At a charge of +1, it has 1 S at 1.36 Å. At a charge of −1, it has 4 Sr at 2.41 Å and 4 S at 2.83 Å."]}, "run_times": {"this_property": ["Our DFT code, r²SCAN DFPT permittivity and Born charges with their ground state (12 atoms, 3×3×3 k-mesh, further k-points of its own for the field's response): 16 s on 16 vCPUs (AMD EPYC).", "Our DFT code, RPA@r²SCAN dielectric matrix at one q-point with its ground state (12 atoms, 3 k-points, 1,389 empty bands, 150 eV screening cutoff): 30 s on 16 vCPUs (AMD EPYC).", "Our DFT code, DD-RSH-CAM single point (12 atoms, 3×3×3 k-mesh): 49 s on 16 vCPUs (AMD EPYC).", "Our DFT code, DD-RSH-CAM's screened stand-in single point with band energies, 2 runs (12 atoms, 3×3×3 k-mesh): 56 s (bands at 1 k-point) and 62 s (bands at 3 k-points) on 16 vCPUs (AMD EPYC).", "Our DFT code, r²SCAN single point, 2 runs (12 atoms): 9 s (3×3×3 k-mesh) and 21 s (5×5×5 k-mesh) on 4 vCPUs (AMD EPYC).", "Our DFT code, r²SCAN single point with band energies (12 atoms, 3×3×3 k-mesh, bands at 77 k-points): 9 s on 16 vCPUs (AMD EPYC).", "Our DFT code, r²SCAN single point with band energies, 2 runs (12 atoms, 3×3×3 k-mesh): 11 s (bands at 17 k-points) and 13 s (bands at 18 k-points) on 4 vCPUs (AMD EPYC).", "Our DFT code, HSE06 single point with band energies, 2 runs (12 atoms, 3×3×3 k-mesh): 45 s (bands at 3 k-points) and 54 s (bands at 1 k-point) on 16 vCPUs (AMD EPYC).", "Our DFT code, r²SCAN single point with band energies (12 atoms, 4×4×4 k-mesh, bands at 4 k-points): 11 s on 4 vCPUs (AMD EPYC).", "Our DFT code, r²SCAN DFPT Γ-point phonons, permittivity and Born charges with their ground state (12 atoms, 3×3×3 k-mesh, further k-points of its own for the field's response): 36 s on 16 vCPUs (AMD EPYC).", "pydefect, finite-size charge corrections, 18 runs: 2 to 3 s each on 4 vCPUs, summing to 38 s.", "Its runs, timed or not, include those on the perfect crystal, and the semilocal search for the defect's structures."]}}